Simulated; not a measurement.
{"formula": "BaIn2GaSn", "space_group": "Imm2", "property": "optical response and colour of a metal", "method": {"name": "r²SCAN", "program": "dft", "known_error": "In our tests on 21 metals, its reflectance near 633 nm missed the measured one by 4 percentage points in the median, but by 19 to 28 in copper, TiN and AuAl₂, and in an earlier test by 38 in VN."}, "notes": ["The spectrum is that of independent particles, without local fields or spin–orbit coupling. The free electrons' damping isn't calculated, but taken as 0.1 eV. The transitions between bands are smeared by 0.1 eV, and their lifetimes, which would smooth peaks and dips, are left out.", "A reflectance is a flat surface's at normal incidence, and the colour is that of its mirror reflection in daylight. They and ε are means over polarisations. The film is free-standing and has that mean ε, and the sunlight is AM1.5G. The sphere is far smaller than the wavelength, and a value for a range is a mean over photon energy. The dip is the lowest clear local minimum from 390 to 750 nm, and its place is only rough.", "The lowest plasmon is taken as the first energy at which ε₁ rises through zero with an ε₂ under 2, or under 5 if that zero is sharp. The strongest peak of energy loss can lie far higher. Over 8 eV ε₁ often grazes zero, so the plasmon can be many eV wide, and another zero could have counted. Its energy hasn't been tested against measurement.", "The remaining notes are on the crystal's structure and ground state.", "r²SCAN puts grey tin, the reference for Sn, about 0.1 eV per atom too far below white tin, the metal (against the real difference in Mehl et al., arXiv:2010.07168). So a metal's formation energy can be about 0.1 eV too high for each Sn atom, as our fit to measured intermetallics also finds, with a wide scatter. That changes its energy above the hull only where elemental Sn is a competing phase."], "structure": {"cell": {"a": 5.239, "b": 4.924, "c": 11.331}, "sites": [["Ba", "2a", 0, 0, 0], ["In", "2a", 0, 0, 0.3608], ["In", "2b", 0, 0.5, 0.7514], ["Ga", "2b", 0, 0.5, 0.2357], ["Sn", "2a", 0, 0, 0.6137]], "relaxed_in": "r²SCAN", "starting_structure": "a calculated one from the Alexandria database"}, "values": {"unscreened_plasma_energy_of_free_electrons_eV": 4.62, "least_unscreened_plasma_energy_over_polarisations_eV": 1.92, "polarisation_of_plasmon_and_onset": "along a", "lowest_plasmon_eV": 10.92, "interband_onset_eV": null, "reflectance_percent": {"450 nm": 62, "550 nm": 59, "633 nm": 58, "650 nm": 57}, "permittivity_at_633_nm": {"ε1": 1.8, "ε2": 26}, "dip_in_reflectance": {"wavelength_nm": 660, "reflectance_percent": 57}, "interband_ε2": {"0.5 eV": 34, "0.75 eV": 29, "1 eV": 26, "1.25 eV": 25, "1.5 eV": 25, "2 eV": 26, "3 eV": 16, "5 eV": 4.6}, "colour_CIELAB": {"L*": 81, "a*": 0, "b*": -3, "C*": 3}, "sunlight_absorbed_by_an_opaque_piece_percent": 38, "daylight_through_a_10_nm_film_percent": 17, "width_of_hyperbolic_range_eV": 0.53, "absorption_of_a_small_sphere_in_water_um2_per_um3": {"400 to 700 nm": 12, "700 to 1350 nm": 4.4}, "mean_interband_ε2_from_800_to_2500_nm": 27}, "ground_state": {"method": "r²SCAN", "program": "dft", "energy_above_hull_meV_per_atom": 35, "magnetic_order": "none"}, "notes_on_the_results": {"notes": ["The free electrons' plasma energy is 4.62 eV (6.3 along a, 4.6 along b and 1.9 along c). The plasmon is given for light polarised along a, where the crystal conducts best. With the transitions between bands, the lowest plasmon lies at 10.92 eV, where that polarisation's ε₁ rises through zero and ε₂, with the free electrons' part, is 0.29.", "For light polarised along a, the ε₂ of the transitions between bands is already over 1 at 0.3 eV, the lowest energy that is looked at, so no onset is given. A clear window, in which it stays under 1 just above the plasmon, is looked for only where the plasmon lies under 5 eV.", "At 633 nm, by axis, ε is −5.1 + 20i along a, 2.6 + 23i along b and 7.8 + 35i along c. Depending on the polarisation, it reflects 59% along a, 54% along b and 60% along c, a contrast of 5 points by the unrounded values.", "The absorption of a small sphere of it in water has no strong, clear peak between 0.5 and 5 eV, but rises to 104 μm² per μm³ by 5 eV. The sphere's plasmon needs ε₁ near −3.5 and a small ε₂.", "From 0.60 eV to 1.13 eV the crystal is hyperbolic: ε₁ is negative for one polarisation and positive for another, and in both larger in size than ε₂. The loss matters least at 0.76 eV, where ε is −57 + 44i along a, −5.4 + 40i along b and 21 + 16i along c. Its lower end is set by the positive ε₁, and just beyond it ε is 19 + 19i along c. Its upper end is set by the negative ε₁, and just beyond it ε is −25 + 25i along a."]}, "run_times": {"this_property": ["r²SCAN single point with independent-particle optics (5 atoms, 432 k-points, 79 bands, k·p interpolation between the k-points): 93 s on 4 vCPUs (AMD EPYC)."]}}